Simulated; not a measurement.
{"formula": "Gd1.5Y1.5GaO6", "space_group": "Cmc2_1", "property": "random alloy", "of": {"alloy": "(Gd1-xYx)3GaO6", "x": 0.5}, "method": {"name": "r²SCAN on a special quasirandom cell of 60 atoms, at 0 K and without the entropy of mixing; the gap is HSE06's without spin–orbit coupling, from that cell's highest filled level to its lowest empty one", "program": "The DFT code, and icet 4.0 for the arrangement", "known_error": "In our tests on crystals other than halides to which it gave 4 to 6 eV, HSE06 missed 14 measured band gaps by 0.4 eV on average, nearly always too narrow, and 28 edges of absorption by as much, either way."}, "notes": ["The gap is that of one small arrangement, whose outermost levels may lie on a few atoms, so it can differ in a larger cell.", "r²SCAN can choose the wrong magnetic order for an end member, or give one to a crystal that really has none.", "In so small a cell the nearest of the shared sites are filled in an ordered way, and not at random.", "The distances are means over each shared site's 7 nearest atoms.", "Gd is spread evenly over 2 kinds of site, though real atoms may prefer one."], "structure": {"cell": {"a": 8.917, "b": 11.181, "c": 5.439}, "sites": [[{"Gd": 0.5, "Y": 0.5}, "4a", 0, 0.1027, 0], [{"Gd": 0.5, "Y": 0.5}, "8b", 0.1932, 0.3944, 0.0459], ["Ga", "4a", 0, 0.3071, 0.5782], ["O", "4a", 0, 0.2848, 0.2438], ["O", "4a", 0, 0.4597, 0.7185], ["O", "8b", 0.1568, 0.2368, 0.7536], ["O", "8b", 0.1602, 0.0159, 0.2741]], "relaxed_in": "r²SCAN", "starting_structure": "one between the relaxed Gd3GaO6 and Y3GaO6, both begun in the structure of Gd3GaO6, which is a measured one from the Crystallography Open Database"}, "values": {"band_gap_eV": 5.34, "mixing_energy_meV_per_atom": 1.5, "interaction_parameter_eV_per_shared_site": 0.02, "formation_energy_eV_per_atom": -3.398, "net_spin_moment_μB_per_atom": null, "mean_sizes_of_spin_moments_in_atomic_spheres_μB": {"Gd": 6.84}, "density_g_per_cm3": 6.55, "volume_Å3_per_atom": 13.56, "volume_above_vegards_law_percent": 0.0, "mean_nearest_neighbour_distances_Å": {"Gd–O": 2.38, "Y–O": 2.36}}, "ground_state": {"method": "r²SCAN", "program": "dft", "energy_above_hull_meV_per_atom": 2}, "notes_on_the_results": {"notes": ["The cell's spins were started in the antiferromagnetic order that was found for Gd3GaO6. No other start was tried, so a lower state may exist, and a real alloy's spins may be disordered. The mixing energy is taken from each end member's own lowest state, which for Y3GaO6 has no moments.", "The cell's net moment of 0.12 μB per atom doesn't count as a value, since it depends on how this one arrangement shares the atoms between the two directions of spin.", "The structure is the supercell's average, in Gd3GaO6's symmetry, and the atoms lie up to 0.05 Å from its sites. A learned potential took the relaxation's first steps, and DFT finished it.", "The formation energy is relative to ferromagnetic hcp Gd, hcp Y (ferromagnetic in r²SCAN, unlike the real metal; the moments lower that metal by about 40 meV per Y atom), α-Ga and O₂ molecules."]}, "run_times": {"this_property": ["r²SCAN single point, 4 runs (20 atoms, spin-polarised): from 27 s (48 k-points, light settings) to 72 s (175 k-points) on 4 vCPUs, summing to 2.8 min.", "r²SCAN single point, 18 runs (spin-polarised): from 11 s (20 atoms, 48 k-points, light settings) to 34 s (20 atoms, 175 k-points) on 16 vCPUs (AMD EPYC), summing to 4.9 min.", "r²SCAN single point (20 atoms, 175 k-points, spin-polarised): 4 s on one H100 GPU.", "r²SCAN relaxation (20 atoms, 48 k-points, spin-polarised, 5 steps): 53 s on 4 vCPUs (Intel Xeon 6975P-C).", "r²SCAN single point with band energies (20 atoms, 175 k-points, bands at 78 k-points, spin-polarised): 5 s on one H100 GPU.", "r²SCAN single point with band energies (20 atoms, 175 k-points, bands at 10 k-points, spin-polarised): 52 s on 16 vCPUs (AMD EPYC).", "The learned potential PET-MAD, first guess at the structure, which DFT may not use (20 atoms): 13 s on 4 vCPUs (AMD EPYC).", "r²SCAN single point, 2 runs (20 atoms): 26 s (48 k-points, spin-polarised) and 29 s (180 k-points) on 4 vCPUs (AMD EPYC).", "r²SCAN single point (60 atoms, 60 k-points, spin-polarised): 2.6 min on 16 vCPUs (AMD EPYC).", "r²SCAN relaxation, 2 runs (5 steps): 11 s (20 atoms, 48 k-points) and 1.7 min (60 atoms, 18 k-points, spin-polarised) on 16 vCPUs (AMD EPYC).", "r²SCAN single point with band energies, 3 runs: from 12 s (20 atoms, 48 k-points, bands at 67 k-points) to 5.7 min (60 atoms, 60 k-points, bands at 65 k-points, spin-polarised) on 16 vCPUs (AMD EPYC), summing to 9.3 min.", "r²SCAN single point with band energies (20 atoms, 48 k-points, bands at 16 k-points): 17 s on 4 vCPUs (AMD EPYC).", "The learned potential PET-OMat, relaxations of the shaken end members, with the choice of their supercell (60 atoms): 38 s on 4 vCPUs (AMD EPYC).", "icet and the learned potential PET-OMat, search for a special quasirandom structure, and its relaxation to start DFT from (60 atoms): 44 s on 4 vCPUs (AMD EPYC).", "HSE06 single point with band energies (60 atoms, 8 k-points, bands at 1 k-point, spin-polarised): 1.7 min on 32 vCPUs (AMD EPYC).", "Together these used 6.5 vCPU-hours and 8 s of an H100.", "Its runs, timed or not, include those on its pure end members."]}}